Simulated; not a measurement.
{"formula": "TiPd6In5", "space_group": "Cmmm", "property": "optical response and colour of a metal", "method": {"name": "r²SCAN", "program": "dft", "known_error": "In our tests on 21 metals, its reflectance near 633 nm missed the measured one by 4 percentage points in the median, but by 19 to 28 in copper, TiN and AuAl₂, and in an earlier test by 38 in VN."}, "notes": ["The spectrum is that of independent particles, without local fields or spin–orbit coupling. The free electrons' damping isn't calculated, but taken as 0.1 eV. The transitions between bands are smeared by 0.1 eV, and their lifetimes, which would smooth peaks and dips, are left out.", "A reflectance is a flat surface's at normal incidence, and the colour is that of its mirror reflection in daylight. They and ε are means over polarisations. The film is free-standing and has that mean ε, and the sunlight is AM1.5G. The sphere is far smaller than the wavelength, and a value for a range is a mean over photon energy.", "The lowest plasmon is taken as the first energy at which ε₁ rises through zero with an ε₂ under 2, or under 5 if that zero is sharp. The strongest peak of energy loss can lie far higher. Over 8 eV ε₁ often grazes zero, so the plasmon can be many eV wide, and another zero could have counted. Its energy hasn't been tested against measurement."], "values": {"unscreened_plasma_energy_of_free_electrons_eV": 3.95, "least_unscreened_plasma_energy_over_polarisations_eV": 3.04, "polarisation_of_plasmon_and_onset": "along a", "lowest_plasmon_eV": 12.16, "interband_onset_eV": null, "reflectance_percent": {"450 nm": 49, "550 nm": 61, "633 nm": 64, "650 nm": 65}, "permittivity_at_633_nm": {"ε1": -9.4, "ε2": 20}, "interband_ε2": {"0.5 eV": 76, "0.75 eV": 48, "1 eV": 37, "1.25 eV": 33, "1.5 eV": 31, "2 eV": 19, "3 eV": 9.7, "5 eV": 7.3}, "plasmonic_quality_−ε1/ε2_at_633_nm": 0.48, "colour_CIELAB": {"L*": 82, "a*": -1, "b*": 10, "C*": 10}, "sunlight_absorbed_by_an_opaque_piece_percent": 37, "daylight_through_a_10_nm_film_percent": 27, "width_of_hyperbolic_range_eV": 0.0, "absorption_of_a_small_sphere_in_water_um2_per_um3": {"400 to 700 nm": 20, "700 to 1350 nm": 4.4}, "mean_interband_ε2_from_800_to_2500_nm": 42}, "structure": {"cell": {"a": 4.585, "b": 13.753, "c": 6.521}, "sites": [["Ti", "2a", 0, 0, 0], ["Pd", "4l", 0, 0.5, 0.2335], ["Pd", "8n", 0, 0.1611, 0.244], ["In", "2d", 0, 0, 0.5], ["In", "4i", 0, 0.333, 0], ["In", "4j", 0, 0.3349, 0.5]], "relaxed_in": "r²SCAN", "starting_structure": "a calculated one from the Alexandria database"}, "ground_state": {"method": "r²SCAN", "program": "dft", "energy_above_hull_meV_per_atom": 8, "magnetic_order": "none"}, "notes_on_the_results": {"notes": ["The free electrons' plasma energy is 3.95 eV (4.6 along a, 3.0 along b and 4.0 along c). The plasmon is given for light polarised along a, where the crystal conducts best. That polarisation's ε₁ first rises through zero at 5.16 eV, but with an ε₂ of 7.3 that is too damped to count as a plasmon. The lowest zero that is sharp, or has little loss, is the plasmon at 12.16 eV.", "For light polarised along a, the ε₂ of the transitions between bands is already over 1 at 0.3 eV, the lowest energy that is looked at, so no onset is given. A clear window, in which it stays under 1 just above the plasmon, is looked for only where the plasmon lies under 5 eV.", "The absorption of a small sphere of it in water has no strong, clear peak between 0.5 and 5 eV, but rises to 62 μm² per μm³ by 5 eV. The sphere's plasmon needs ε₁ near −3.5 and a small ε₂.", "From 3.14 eV to 3.62 eV, ε₁ is negative for one polarisation and positive for another, and that is the widest of several such stretches. But to count as hyperbolic it has to be larger in size than ε₂ in both, and no such range is 0.05 eV wide. Within that stretch it comes nearest at 3.30 eV, where ε is −1.0 + 9.1i along a, −1.0 + 9.1i along b and 1.1 + 9.1i along c.", "The remaining notes are on the crystal's structure and ground state.", "The crystal's relaxation began in space group P2/m with 12 atoms in the primitive cell, and ended within 0.03 Å of the higher symmetry of space group Cmmm."]}, "run_times": {"this_property": ["r²SCAN single point with independent-particle optics (12 atoms, 320 k-points, 160-point k-mesh for the optics, 190 bands, k·p interpolation between the k-points): 87 s on 16 vCPUs (AMD EPYC)."]}}